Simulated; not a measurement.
{"title": "Selective deposition: Ru(EtCp)₂ [bis(ethylcyclopentadienyl)ruthenium] on a layer of the inhibitor aniline on bare Cu(110)", "layer": {"each_molecule_binds_by": "aniline → C₆H₆N* + ½ H₂", "molecules_in_the_full_cell": 4, "molecules_per_nm2": 3.7, "note": "The layer is taken as given here, whether or not it would form and last at a process's temperature."}, "notation": "A star marks what is bound to the surface, and an inhibitor's group is written as its formula in square brackets.", "series": [{"series": "Selective deposition: Ru(EtCp)₂ [bis(ethylcyclopentadienyl)ruthenium] on a layer of aniline on each surface", "what_changes": "the surface"}, {"series": "Selective deposition: each precursor on a layer of aniline on bare Cu(110)", "what_changes": "the precursor"}, {"series": "Selective deposition: Ru(EtCp)₂ [bis(ethylcyclopentadienyl)ruthenium] on a layer of each inhibitor on bare Cu(110)", "what_changes": "the inhibitor"}], "method": {"slab": "The slab was cut from the bulk crystal, with 6 atomic layers. The lowest 2 are held at the bulk's places. Learned potentials proposed the layer's packing. For this record DFT relaxed all but the 24 held atoms of the slab's 124 (Cu₇₂C₂₄H₂₄N₄), in a periodic cell of 10.07 by 10.68 Å at 90° (1.08 nm²) that is 30 Å high. Those atoms and that height are the full layer's.", "dft": "Plane-wave PAW DFT, with a cutoff of 510 eV (around which the plane waves fade out), a 2×2 mesh of k-points shifted from Γ by 0.5 and 0.5 of a step, Gaussian smearing of 0.2 eV and a dipole correction. Each gas is one molecule in a box, at the same cutoff. Structures were converged on r²SCAN+rVV10's own forces, to 0.05 eV/Å, or at worst 0.1, unless a doubt says otherwise, by our optimiser, in which a learned potential only chooses the next point. Each energy is then a single point with a search for lower electronic states, magnetic ones included. The values in optB88-vdW and rev-vdW-DF2 are such single points on r²SCAN+rVV10's structures, and not those methods' own minima or saddles.", "search": "The structures were proposed by the potential PET-MAD (PET-MAD-S 1.6, learned from r²SCAN without spin), with D3(BJ) added. For binding, the whole precursor was dropped on the layer from up to 32 starts, and the lowest were briefly annealed with the layer. A reaction's own start counts as bound too, unless the potential's way in to it has a hump that would hinder it. A lower start behind such a hump is noted, or listed as a reaction if it binds by over 1.8 eV. Each search's energies count from the lowest, in DFT, of a few forms of the layer alone, among them any lower one that it had itself made. These reactions were searched, unless a note says otherwise: the sort that is fastest on the clean face and up to two others, at the roomiest places that the layer leaves, and the likeliest of a few sorts of attack on the inhibitor. For each, the precursor was lowered into the layer from up to 32 starts, held with its bonds half made, and annealed. The lowest structures were climbed to saddles, or scanned along those bonds. Where the top was low, the precursor was also drawn back out by stages, to look for a higher point on its way in. DFT then converged the best path's top and its products, but didn't follow the path between them. A saddle has a negative curvature in DFT along the reacting bonds, and may have soft unstable motions besides. Where none was reached, the top is a structure that springs held, without the springs' energy, which can lie above or below the true saddle. Where the way in has a top too, the values are for the one whose free energy at 500 K is estimated to be higher, and each rate takes whichever is higher by its own method and temperature. One search or more was repeated with springs that keep the face's reacting atoms or the attacked inhibitor in place, as its first path had strayed. That can also bar a real path, such as one that pulls an atom out of the face. A second learned potential also annealed some of the best structures, and its structure is used where DFT found that clearly lower. Where that had lowered a saddle much, its products were also relaxed from there, and are given if they're clearly lower. A lower pose or path, or another reaction altogether, may exist.", "warnings": "The optimiser's points go through the program's interface for dynamics, which can warn of a trajectory's energy whenever the search jumps to an unrelated structure. A real change of electronic state at a given structure shows against its single point, and is then listed as a doubt.", "states": "All of these are r²SCAN+rVV10's, unless a key names another method. An atom's number is its place in the cell, and a bonded neighbour is any atom within about 1.3 times the sum of the covalent radii, which at a saddle can be a mere contact. Energies count from the surface before the step, with any arriving gas far away. Atoms' moments are Hirshfeld's. The dipole is the whole cell's, and is positive where its positive end is on top. The room above a site is the mean distance to the inhibitors' nearest heavy atom from points 1.5, 3 and 4.5 Å above it, each counted up to 6 Å. Positions are those of the precursor and the atoms that hold it, with the vacuum along +z.", "rates": "Rates are by transition-state theory, from each named method's energies on r²SCAN+rVV10's structures, with a value for each temperature. The spread is the range of the methods' logarithms. rev-vdW-DF2 and optB88-vdW are close kin, so their agreement shows little. Gases are ideal, with their translation, rigid rotation, symmetry number and spin. Estimated vibrations come from a rule of ours, which turns a gas's rigid motions into soft vibrations and is fitted to calculated ones, so their prefactors are only typical ones. On 919 calculated states, most of them outside that fit, it misses the free energy's thermal part by 12% on average (about 13-fold in a rate at 280 °C), and by far more with bulky ligands, so it's shifted to match a like calculated state where there is one. For a bulky precursor that is bonded or reacting on an insulator's layer, that shift instead comes from fits of ours to how tightly its structure is held, made on about 4,000 calculated states. With each face left out in turn, they miss those states' thermal part by 5% on average (about threefold in a rate at 250 °C). They're less sure in the most crowded states, and at a top that is no saddle. On a conductor's layer the same fits are used, and are less sure, since they were made on insulators. They're corrected there by half of their mean miss on the clean face, for that precursor or else for others. Every site is taken to cover 0.2 nm², to match the calculated one, to ignore its neighbours and to trap each molecule that strikes it while it's empty. Desorption follows from that by detailed balance. “At once” marks a constant over kT/h, about 10¹³ s⁻¹, where this theory fails and no spread is given. A reaction's rate is how fast an unreacted site is converted for good, if that were its only reaction. A product can fall back until its by-product leaves, or until a further step uses it up, which is assumed to take a second. Only the time that a site spends unreacted is counted, so a rate can exceed that step's. An H atom that splits off an arriving molecule on a metal is assumed not to return. The rate includes the wait for a molecule, so it can't exceed the collisions, and methods that all reach that limit may still differ on the barrier. Tunnelling, other conformers and a weakly bound molecule's free gliding are left out, so the spread isn't the whole error. These are single steps on an ideal face, and not rates of growth."}, "known_errors": ["This method's transition states missed our check against measurements: r²SCAN+rVV10 put 18 of 19, mostly of small molecules on silicon and metals, lower against the gas than experiments do, and was off by 0.38 eV on average (76% of their mean size, or 3.7 decades in a rate at 250 °C), and rev-vdW-DF2 by 0.30 eV (59%). A second check judged r²SCAN+rVV10's mean errors by pass marks that we fixed beforehand. Its measurements are mostly of small molecules, and its desorptions mostly of weakly bound ones, near 200 K. The 55 free-energy barriers to desorption from metals were 22% off, mostly too high, which passes, but is no better than guessing one value for all (rev-vdW-DF2 was 30% off, mostly too low, and misses). Without Au and Ag r²SCAN+rVV10's error is 32%, which would miss. The 31 on bare oxides and graphite were 18% off, which passes (rev-vdW-DF2 was 29% off, and misses). The 20 prefactors of desorption were 1.5 decades off, mostly too high, which only just passes, but is no better than guessing one value for all. The 16 free-energy barriers to a first reaction on metals were 26% off, mostly too low, which misses (rev-vdW-DF2 was 26% off, mostly too low, and misses). The 14 free-energy barriers to a layer's decomposition on metals were 51% off, mostly too high, which misses, and is no better than guessing one value for all (rev-vdW-DF2 was 50% off, and misses). The worst was four times too high, in a perfect layer that left its fragments no free site, and 3 more layers gave no value. The 10 chances that a precursor reacts at a collision were 4.2 decades off, too high in 8, which misses, and is no better than guessing one value for all (rev-vdW-DF2 was 4.0 decades off, too high in 8, and misses). About half of those references are our estimates from the dose that saturates a face, whereas the calculation is for its best site. The 12 chances that H₂ or CH₄ reacts at a collision with a metal were 1.6 decades off, too high in 12, which passes (rev-vdW-DF2 was 1.0 decades off, too high in 10, and passes). The 43 full layers' densities were 27% off, which misses. On metals the outcome was right for 42 of 43 molecules that react on heating, and 18 of 27 that leave whole, which misses. Another 5 of its slowest cases hadn't ended. No rate was checked for a precursor of Mo, Ru or Hf, on a native oxide, or for any precursor on a layer.", "The layer is one packing in a small periodic cell, on an ideal slab, and a missing molecule repeats in every cell. A real layer has a range of gaps, and boundaries and dirt, and can spread aside to make room. A co-reactant can also change it, as by hydrolysing a silane's remaining ligands. So these numbers don't say whether a real film grows. No barrier in a layer has been checked against a measurement.", "Forty cases on layers were searched again, from another seed and with twice the effort. In r²SCAN+rVV10, 76 bound states moved by 0.06 eV on average (5% of the binding), and three were lower by 0.2 to 0.9 eV. 126 reactions' tops moved by 0.15 eV (13% of their mean distance from the gas's level): 12 were lower by 0.2 to 1.3 eV, and 14 higher by 0.2 to 1.0. So the fastest rate at 250 °C moved over a hundredfold on 17 of 75 faces. Both searches share their potentials and their rules for sites, and can miss the same path.", "Outside the rates, energies are electronic ones, extrapolated to no smearing, with no zero-point, thermal or entropy terms and no spin–orbit coupling. They hold for this slab and coverage, and the slab's size wasn't varied for this case.", "These are calculated steps on ideal slabs, and no forecast of whether or where a film grows, even where the methods agree. A rule that we built on such steps called 22 of 50 published cases of selective deposition rightly (44%), where always saying “no selectivity” gets 25."], "on_the_full_layer": {"the_layer_alone": {"room_above_the_roomiest_site_Å": 2.2, "work_function_eV": 3.71, "dipole_e_Å": 0.35}, "binding": {"value": {"quantity": "adsorption energy of the whole precursor, which is negative where it binds", "eV": {"r²SCAN+rVV10": -0.89, "optB88-vdW": -1.08, "rev-vdW-DF2": -0.76}, "agreement": "The slab's 3 methods with dispersion agree on the sign, and span 0.32 eV, or 36% of r²SCAN+rVV10's value."}, "held_by": "no bond or hydrogen bond, going by distances", "shortest_distances_Å": {"its H to an inhibitor's C": 2.64}, "height_of_its_Ru_above_the_undisturbed_layer's_highest_heavy_atom_Å": 2.0, "bader_charge_of_the_bound_molecule_e": -0.01}, "reactions": [{"sort": "scission of one of its C–H bonds", "equation": "Ru(EtCp)₂ → C₁₄H₁₇Ru* + H*, by C–H scission", "outcome": "DFT converged a saddle, which in the learned potential leads from the whole precursor to the products. On the way in between the inhibitors, the potential found no hump that lay above both its own top of the reaction and a level 1.1 eV under the gas.", "values": [{"quantity": "energy of the saddle, from the layer and the gas apart", "eV": {"r²SCAN+rVV10": 1.0, "optB88-vdW": 0.94, "rev-vdW-DF2": 1.24}, "agreement": "The slab's 3 methods with dispersion agree on the sign, and span 0.30 eV, or 30% of r²SCAN+rVV10's value."}, {"quantity": "barrier, from the bound precursor to the saddle", "eV": {"r²SCAN+rVV10": 1.89, "optB88-vdW": 2.02, "rev-vdW-DF2": 2.01}, "agreement": "The slab's 3 methods with dispersion span 0.13 eV, or 7% of r²SCAN+rVV10's value."}, {"quantity": "that top less the same reaction's on the clean face, each from its own reactants apart, in its own cell and at its own best site, which needn't be the same one", "eV": {"r²SCAN+rVV10": 1.44, "optB88-vdW": 1.02, "rev-vdW-DF2": 1.19}, "agreement": "The slab's 3 methods with dispersion agree on the sign, and span 0.42 eV, or 29% of r²SCAN+rVV10's value."}, {"quantity": "reaction energy with all the products on the surface, from the layer and the gas apart", "eV": {"r²SCAN+rVV10": 0.59, "optB88-vdW": 0.62, "rev-vdW-DF2": 0.93}, "agreement": "The slab's 3 methods with dispersion agree on the sign, and span 0.34 eV, or 58% of r²SCAN+rVV10's value."}], "states": [{"state": "the reaction's top", "energy_eV": 1.0, "lengths_Å": {"C129–H136": 1.85, "H136–Cu70": 1.54, "C129–Cu70": 2.12}, "height_of_its_Ru_above_the_undisturbed_layer's_highest_heavy_atom_Å": 1.4, "bonded_neighbours_Å": {"Cu70": "H136 1.54, C129 2.12, Cu67 2.48, Cu59 2.53, Cu58 2.56, Cu61 2.57, Cu50 2.57, Cu38 2.59, Cu49 2.60", "C129": "H137 1.09, H138 1.10, C128 1.53, Cu70 2.12", "H136": "Cu70 1.54, Cu61 1.71"}, "bader_charges_e": {"Cu70": 0.23, "C129": -0.18, "H136": -0.12}, "work_function_eV": 3.83, "dipole_e_Å": 0.27}, {"state": "the products on the surface", "energy_eV": 0.59, "lengths_Å": {"C129–H136": 2.95, "H136–Cu70": 1.69, "C129–Cu70": 2.07}, "height_of_its_Ru_above_the_undisturbed_layer's_highest_heavy_atom_Å": 1.2, "bonded_neighbours_Å": {"Cu70": "H136 1.69, C129 2.07, Cu67 2.39, Cu58 2.54, Cu59 2.56, Cu50 2.58, Cu49 2.62, Cu61 2.62, Cu38 2.63", "C129": "H137 1.10, H138 1.11, C128 1.56, Cu70 2.07", "H136": "Cu61 1.67, Cu70 1.69, Cu50 1.74"}, "bader_charges_e": {"Cu70": 0.26, "C129": -0.29, "H136": -0.29}, "work_function_eV": 3.92, "dipole_e_Å": 0.26}], "positions_Å": {"the reaction's top": "Cu61 7.53 0.09 12.35; Cu70 4.96 0.04 12.39; Ru125 5.88 -0.12 18.91; C126 5.05 1.38 17.52; C127 4.84 0.07 16.98; C128 5.38 -0.40 15.65; C129 4.68 0.29 14.48; C130 4.03 -0.64 17.93; C131 3.76 0.22 19.04; C132 4.39 1.48 18.78; H133 5.61 2.17 17.05; H134 6.45 -0.19 15.62; H135 5.26 -1.49 15.60; H136 6.15 0.10 13.36; H137 4.77 1.38 14.54; H138 3.62 0.04 14.46; H139 3.73 -1.67 17.86; H140 3.17 -0.03 19.91; H141 4.37 2.34 19.42; C142 6.66 -1.81 20.02; C143 7.49 -1.60 18.88; C144 7.80 -2.59 17.81; C145 9.05 -3.41 18.13; C146 8.07 -0.29 19.01; C147 7.58 0.30 20.22; C148 6.71 -0.64 20.85; H149 6.08 -2.70 20.22; H150 6.94 -3.26 17.67; H151 7.94 -2.07 16.86; H152 8.96 -3.90 19.10; H153 9.94 -2.77 18.17; H154 9.23 -4.18 17.38; H155 8.76 0.16 18.32; H156 7.84 1.28 20.60; H157 6.18 -0.50 21.78"}}, {"sort": "scission of its Ru–EtCp bond", "equation": "Ru(EtCp)₂ → Ru(EtCp)* + EtCp*"}, {"sort": "an attack at the inhibitor's own N–H", "equation": "[C₆H₅N]H* + Ru(EtCp)₂ → [C₆H₅N]Ru(EtCp)* + EtCpH"}], "rates": {"celsius": [150, 250, 350], "gas_pressure_Pa": 10, "log10_collisions_with_a_site_per_second": [4.2, 4.1, 4.1], "the_whole_molecule": {"vibrations": "estimated", "entropy_of_adsorption_J_per_mol_K_at_250_C_and_1_bar": -198, "desorption": {"log10_prefactor_per_second_at_250_C": 18.2, "arrhenius_activation_energy_eV_at_250_C": {"r²SCAN+rVV10": 0.77, "rev-vdW-DF2": 0.65, "optB88-vdW": 0.97}, "log10_rate_constant_per_second": {"r²SCAN+rVV10": [9.0, 10.8, 12.0], "rev-vdW-DF2": [10.5, 12.0, 13.0], "optB88-vdW": [6.7, 8.9, 10.4], "spread": [3.8, 3.1, 2.6]}}, "log10_share_of_sites_taken_if_it_did_not_react": {"r²SCAN+rVV10": [-4.8, -6.7, -7.9], "rev-vdW-DF2": [-6.3, -7.9, -8.9], "optB88-vdW": [-2.5, -4.8, -6.3], "spread": [3.8, 3.1, 2.6]}}, "reactions": [{"equation": "Ru(EtCp)₂ → C₁₄H₁₇Ru* + H*, by C–H scission", "note": "By r²SCAN+rVV10 at 150 °C its H could return within a second, so its rate holds only if that H is carried off.", "vibrations": "estimated", "over_its_transition_state_from_the_bound_molecule": {"log10_prefactor_per_second_at_250_C": 12.6, "arrhenius_activation_energy_eV_at_250_C": {"r²SCAN+rVV10": 1.72, "rev-vdW-DF2": 1.83, "optB88-vdW": 1.85}, "log10_rate_constant_per_second": {"r²SCAN+rVV10": [-7.8, -3.9, -1.2], "rev-vdW-DF2": [-9.2, -5.0, -2.2], "optB88-vdW": [-9.3, -5.1, -2.3], "spread": [1.5, 1.2, 1.1]}}, "log10_reverse_rate_constant_per_second": {"r²SCAN+rVV10": [8.6, 9.5, 10.1], "rev-vdW-DF2": [9.8, 10.4, 10.9], "optB88-vdW": [9.8, 10.4, 10.9], "spread": [1.2, 0.9, 0.8]}, "log10_chance_that_a_colliding_molecule_reacts_before_it_leaves": {"r²SCAN+rVV10": [-16.8, -14.7, -13.2], "rev-vdW-DF2": [-19.6, -17.0, -15.1], "optB88-vdW": [-16.0, -14.0, -12.7], "spread": [3.6, 3.0, 2.4]}, "log10_rate_per_site_per_second_if_it_were_the_only_reaction": {"r²SCAN+rVV10": [-12.6, -10.6, -9.1], "rev-vdW-DF2": [-15.5, -12.9, -11.0], "optB88-vdW": [-11.8, -9.9, -8.6], "spread": [3.7, 3.0, 2.4]}}, {"equation": "Ru(EtCp)₂ → Ru(EtCp)* + EtCp*"}, {"equation": "[C₆H₅N]H* + Ru(EtCp)₂ → [C₆H₅N]Ru(EtCp)* + EtCpH, where the inhibitor's group is in square brackets", "vibrations": "estimated", "over_its_transition_state_from_the_bound_molecule": {"log10_prefactor_per_second_at_250_C": 13.4, "log10_rate_constant_per_second": {"r²SCAN+rVV10": [-31.1, -22.6, -16.8], "rev-vdW-DF2": [-28.7, -20.7, -15.2], "optB88-vdW": [-27.9, -20.0, -14.7], "spread": [3.2, 2.6, 2.1]}}, "log10_rate_per_site_per_second_if_it_were_the_only_reaction": {"r²SCAN+rVV10": [-36.1, -29.3, -24.7], "rev-vdW-DF2": [-35.1, -28.6, -24.1], "optB88-vdW": [-30.6, -25.0, -21.0], "spread": [5.5, 4.3, 3.7]}}]}}, "on_the_layer_with_one_molecule_missing": {"the_layer_alone": {"room_above_the_roomiest_site_Å": 3.6, "work_function_eV": 3.67, "dipole_e_Å": 0.4}, "binding": {"value": {"quantity": "adsorption energy of the whole precursor, which is negative where it binds", "eV": {"r²SCAN+rVV10": -1.43, "optB88-vdW": -1.41, "rev-vdW-DF2": -1.02}, "agreement": "The slab's 3 methods with dispersion agree on the sign, and span 0.41 eV, or 29% of r²SCAN+rVV10's value."}, "held_by": "bonding of its C to the face's Cu", "shortest_distances_Å": {"its C to the face's Cu": 2.3}, "height_of_its_Ru_above_the_undisturbed_layer's_highest_heavy_atom_Å": -0.9, "bader_charge_of_the_bound_molecule_e": 0.01}, "reactions": [{"sort": "scission of one of its C–H bonds", "equation": "Ru(EtCp)₂ → C₁₄H₁₇Ru* + H*, by C–H scission", "outcome": "DFT converged a saddle, which in the learned potential leads from the whole precursor to the products. On the way in between the inhibitors, the potential found no hump that lay above both its own top of the reaction and a level 1.1 eV under the gas.", "values": [{"quantity": "energy of the saddle, from the layer and the gas apart", "eV": {"r²SCAN+rVV10": 0.02, "optB88-vdW": -0.01, "rev-vdW-DF2": 0.32}, "agreement": "The slab's 3 methods with dispersion lie on both sides of zero, and span 0.33 eV."}, {"quantity": "barrier, from the bound precursor to the saddle", "eV": {"r²SCAN+rVV10": 1.45, "optB88-vdW": 1.4, "rev-vdW-DF2": 1.34}, "agreement": "The slab's 3 methods with dispersion span 0.11 eV, or 8% of r²SCAN+rVV10's value."}, {"quantity": "that top less the same reaction's on the clean face, each from its own reactants apart, in its own cell and at its own best site, which needn't be the same one", "eV": {"r²SCAN+rVV10": 0.46, "optB88-vdW": 0.07, "rev-vdW-DF2": 0.27}, "agreement": "The slab's 3 methods with dispersion agree on the sign, and span 0.39 eV, or 85% of r²SCAN+rVV10's value."}, {"quantity": "reaction energy with all the products on the surface, from the layer and the gas apart", "eV": {"r²SCAN+rVV10": -0.52, "optB88-vdW": -0.43, "rev-vdW-DF2": -0.07}, "agreement": "The slab's 3 methods with dispersion agree on the sign, and span 0.45 eV, or 87% of r²SCAN+rVV10's value."}], "states": [{"state": "the reaction's top", "energy_eV": 0.02, "lengths_Å": {"C116–H123": 1.85, "H123–Cu62": 1.54, "C116–Cu62": 2.05}, "height_of_its_Ru_above_the_undisturbed_layer's_highest_heavy_atom_Å": -0.4, "bonded_neighbours_Å": {"Cu62": "H123 1.54, C116 2.05, Cu42 2.51, Cu53 2.51, Cu71 2.52, Cu54 2.53, Cu50 2.54, Cu51 2.55, Cu65 2.56", "C116": "H125 1.09, H124 1.09, C115 1.52, Cu62 2.05", "H123": "Cu62 1.54, Cu71 1.69"}, "bader_charges_e": {"Cu62": 0.23, "C116": -0.18, "H123": -0.12}, "work_function_eV": 3.64, "dipole_e_Å": 0.4}, {"state": "the products on the surface", "energy_eV": -0.52, "lengths_Å": {"C116–H123": 3.49, "H123–Cu62": 2.93, "C116–Cu62": 1.96}, "height_of_its_Ru_above_the_undisturbed_layer's_highest_heavy_atom_Å": -0.8, "bonded_neighbours_Å": {"Cu62": "C116 1.96, Cu53 2.46, Cu42 2.47, Cu50 2.48, Cu65 2.49, Cu51 2.53, Cu54 2.54, Cu71 2.56", "C116": "H125 1.09, H124 1.09, C115 1.53, Cu62 1.96", "H123": "Cu72 1.69, Cu63 1.72, Cu51 1.74"}, "bader_charges_e": {"Cu62": 0.15, "C116": -0.22, "H123": -0.3}, "work_function_eV": 3.59, "dipole_e_Å": 0.45}], "positions_Å": {"the reaction's top": "Cu62 7.54 3.54 12.31; Cu71 5.03 3.54 12.19; Ru112 4.84 0.90 16.97; C113 4.61 1.79 14.98; C114 5.99 1.85 15.37; C115 6.87 3.05 15.46; C116 7.84 3.14 14.29; C117 6.43 0.50 15.57; C118 5.34 -0.39 15.31; C119 4.21 0.41 14.93; H120 3.97 2.63 14.75; H121 6.26 3.95 15.56; H122 7.47 2.97 16.38; H123 6.33 3.44 13.25; H124 8.36 2.19 14.17; H125 8.55 3.94 14.43; H126 7.43 0.21 15.88; H127 5.35 -1.46 15.42; H128 3.21 0.06 14.72; C129 5.60 0.69 18.99; C130 5.05 2.01 18.84; C131 5.78 3.29 19.06; C132 5.61 3.81 20.48; C133 3.65 1.85 18.54; C134 3.35 0.45 18.51; C135 4.56 -0.26 18.79; H136 6.63 0.47 19.22; H137 6.85 3.13 18.85; H138 5.44 4.04 18.35; H139 5.97 3.09 21.21; H140 4.55 3.99 20.70; H141 6.15 4.75 20.63; H142 2.94 2.64 18.37; H143 2.39 0.02 18.30; H144 4.67 -1.34 18.82"}}, {"sort": "scission of its Ru–EtCp bond", "equation": "Ru(EtCp)₂ → Ru(EtCp)* + EtCp*", "outcome": "Its products didn't keep their bonds as DFT relaxed them."}, {"sort": "an attack at the N that anchors the inhibitor, with a ligand going to the face's Cu", "equation": "[C₆H₆N]* + Ru(EtCp)₂ → EtCp* + [C₆H₆N]Ru(EtCp)"}], "rates": {"celsius": [150, 250, 350], "gas_pressure_Pa": 10, "log10_collisions_with_a_site_per_second": [4.2, 4.1, 4.1], "the_whole_molecule": {"vibrations": "estimated", "entropy_of_adsorption_J_per_mol_K_at_250_C_and_1_bar": -209, "desorption": {"log10_prefactor_per_second_at_250_C": 18.8, "arrhenius_activation_energy_eV_at_250_C": {"r²SCAN+rVV10": 1.36, "rev-vdW-DF2": 0.95, "optB88-vdW": 1.34}, "log10_rate_constant_per_second": {"r²SCAN+rVV10": [2.5, 5.7, 7.8], "rev-vdW-DF2": [7.4, 9.6, 11.1], "optB88-vdW": [2.8, 5.9, 7.9], "spread": [4.9, 3.9, 3.3]}}, "log10_share_of_sites_taken_if_it_did_not_react": {"r²SCAN+rVV10": [0.0, -1.6, -3.7], "rev-vdW-DF2": [-3.2, -5.5, -7.0], "optB88-vdW": [0.0, -1.7, -3.8], "spread": [3.2, 3.9, 3.3]}}, "reactions": [{"equation": "Ru(EtCp)₂ → C₁₄H₁₇Ru* + H*, by C–H scission", "note": "By r²SCAN+rVV10 at 150 °C its H could return within a second, so its rate holds only if that H is carried off.", "vibrations": "estimated", "over_its_transition_state_from_the_bound_molecule": {"log10_prefactor_per_second_at_250_C": 13.3, "arrhenius_activation_energy_eV_at_250_C": {"r²SCAN+rVV10": 1.33, "rev-vdW-DF2": 1.21, "optB88-vdW": 1.27}, "log10_rate_constant_per_second": {"r²SCAN+rVV10": [-2.5, 0.5, 2.5], "rev-vdW-DF2": [-1.2, 1.6, 3.4], "optB88-vdW": [-1.9, 1.0, 3.0], "spread": [1.3, 1.1, 0.9]}}, "log10_reverse_rate_constant_per_second": {"r²SCAN+rVV10": [7.2, 8.4, 9.2], "rev-vdW-DF2": [9.0, 9.8, 10.4], "optB88-vdW": [8.7, 9.6, 10.2], "spread": [1.8, 1.4, 1.2]}, "log10_chance_that_a_colliding_molecule_reacts_before_it_leaves": {"r²SCAN+rVV10": [-5.1, -5.2, -5.2], "rev-vdW-DF2": [-8.6, -8.0, -7.6], "optB88-vdW": [-4.7, -4.9, -5.0], "spread": [3.9, 3.1, 2.6]}, "log10_rate_per_site_per_second_if_it_were_the_only_reaction": {"r²SCAN+rVV10": [-2.5, -1.1, -1.1], "rev-vdW-DF2": [-4.4, -3.9, -3.5], "optB88-vdW": [-1.9, -0.7, -0.9], "spread": [2.5, 3.2, 2.6]}}, {"equation": "[C₆H₆N]* + Ru(EtCp)₂ → EtCp* + [C₆H₆N]Ru(EtCp), where the inhibitor's group is in square brackets", "vibrations": "estimated", "over_its_transition_state_from_the_bound_molecule": {"log10_prefactor_per_second_at_250_C": 13.3, "log10_rate_constant_per_second": {"r²SCAN+rVV10": [-18.6, -12.5, -8.3], "rev-vdW-DF2": [-17.4, -11.5, -7.5], "optB88-vdW": [-17.8, -11.8, -7.8], "spread": [1.2, 1.0, 0.8]}}, "log10_rate_per_site_per_second_if_it_were_the_only_reaction": {"r²SCAN+rVV10": [-23.1, -16.8, -13.6], "rev-vdW-DF2": [-21.8, -17.3, -14.6], "optB88-vdW": [-22.8, -16.8, -13.6], "spread": [1.3, 0.5, 1.0]}}]}}, "run_times": ["annealing of the layer with the learned potential PET-MAD and D3(BJ), 2 runs (111 to 124 atoms): 396 to 712 s each on 16 vCPUs (AMD EPYC).", "search for the precursor's poses on the layer with the learned potential PET-MAD and D3(BJ), 2 runs (144 to 157 atoms): 762 to 781 s each on 16 vCPUs (Intel Xeon).", "search for the precursor's reaction in the layer with the learned potential PET-MAD and D3(BJ), 7 runs (144 to 157 atoms): 2,439 to 4,174 s each on 16 vCPUs (AMD EPYC, Intel Xeon).", "r²SCAN+rVV10 relaxation of a molecule in the DFT code, with the learned potential PET-MAD choosing the steps, 3 runs (30 to 33 atoms): 85 to 253 s each on 16 vCPUs (AMD EPYC, Intel Xeon).", "r²SCAN+rVV10 single point of a molecule in the DFT code, with a search for lower electronic states, 3 runs (30 to 33 atoms): 33 to 92 s each on 16 vCPUs (AMD EPYC, Intel Xeon).", "r²SCAN+rVV10 relaxation, with the learned potential PET-MAD choosing the steps, 20 runs (111 to 157 atoms): 44 to 801 s each on 16 vCPUs (AMD EPYC, Intel Xeon).", "anneals by molecular dynamics, and relaxations with a learned potential, and not DFT, 8 runs (144 to 157 atoms): 94 to 188 s each on one shared H100.", "r²SCAN+rVV10 single point, with a search for lower electronic states, 17 runs (111 to 157 atoms): 563 to 2,477 s each on 16 vCPUs (AMD EPYC, Intel Xeon).", "r²SCAN+rVV10 search for a saddle in the DFT code, with the learned potential PET-MAD choosing the steps, 9 runs (144 to 157 atoms): 202 to 1,909 s each on 16 vCPUs (AMD EPYC, Intel Xeon).", "r²SCAN+rVV10 held relaxation, with the learned potential PET-MAD choosing the steps (157 atoms): 374 s on 16 vCPUs (Intel Xeon).", "r²SCAN+rVV10 relaxation of a molecule in the DFT code, with the learned potential PET-MAD choosing the steps (17 atoms): 179 s on 8 vCPUs (Intel Xeon).", "r²SCAN+rVV10 single point of a molecule in the DFT code, with a search for lower electronic states (17 atoms): 286 s on 8 vCPUs (Intel Xeon).", "rev-vdW-DF2 single point, with a search for lower electronic states, 15 runs (111 to 157 atoms): 253 to 1,309 s each on 16 vCPUs (AMD EPYC, Intel Xeon).", "optB88-vdW single point, with a search for lower electronic states, 15 runs (111 to 157 atoms): 316 to 715 s each on 16 vCPUs (AMD EPYC, Intel Xeon).", "rev-vdW-DF2 single point of a molecule in the DFT code, with a search for lower electronic states, 2 runs (30 to 33 atoms): 21 to 31 s each on 16 vCPUs (AMD EPYC, Intel Xeon).", "optB88-vdW single point of a molecule in the DFT code, with a search for lower electronic states, 2 runs (30 to 33 atoms): 23 to 37 s each on 16 vCPUs (AMD EPYC, Intel Xeon).", "rev-vdW-DF2 single point of a molecule in the DFT code, with a search for lower electronic states (17 atoms): 34 s on 8 vCPUs (Intel Xeon).", "optB88-vdW single point of a molecule in the DFT code, with a search for lower electronic states (17 atoms): 35 s on 8 vCPUs (Intel Xeon)."]}